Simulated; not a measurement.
{"formula": "RbMnCl3", "space_group": "Pm-3m", "property": "electric field gradients and quadrupole couplings", "method": {"name": "r²SCAN+U (U = 1.7 eV on Mn)", "program": "dft", "known_error": "In our tests on 74 crystals, none a known magnet or with a U, 83 quadrupole couplings lay typically 10% from the measured ones, but small ones can be far off, and in four salts with nearly degenerate d orbitals Fe's Mössbauer splittings were mostly 1.6 to 3 times too large."}, "notes": ["The gradients are for atoms at rest. Vzz is the tensor's principal value of largest size. A coupling is the size of eQVzz/h, for the isotope's tabulated quadrupole moment Q (Stone, IAEA, INDC(NDS)-0833, 2021).", "The gradients are those of the magnetic state, whose order, uneven filling of the orbitals or slight distortion can give a site a gradient or an asymmetry that the structure's symmetry forbids. Where it makes a site's atoms differ, the largest is given. An NQR line leaves out the hyperfine field of that order, which would split it.", "The remaining notes are on the crystal's structure and ground state.", "In our tests on five chlorides and bromides, the gap in r²SCAN with a U was up to 1.5 eV too narrow.", "r²SCAN+U can choose the wrong magnetic order, or give one to a crystal that really has none."], "structure": {"cell": {"a": 5.071}, "sites": [["Rb", "1a", 0, 0, 0], ["Mn", "1b", 0.5, 0.5, 0.5], ["Cl", "3c", 0, 0.5, 0.5]], "relaxed_in": "r²SCAN+U (U = 1.7 eV on Mn)", "starting_structure": "a calculated one from the Materials Cloud three-dimensional crystals database, as copied in the data set Massive Atomic Diversity"}, "values": {"sites": {"Rb": {"Vzz_1e21_V_per_m2": 0.0}, "Mn": {"Vzz_1e21_V_per_m2": 0.0}, "Cl": {"Vzz_1e21_V_per_m2": 9.98, "asymmetry": 0.0, "Vzz_axis": "along ⟨100⟩ (towards a neighbouring Mn)", "isotope": "35Cl", "quadrupole_coupling_size_MHz": 19.7, "highest_NQR_line_MHz": 9.86}}}, "ground_state": {"method": "r²SCAN+U", "program": "dft", "energy_above_hull_meV_per_atom": 0, "magnetic_order": "antiferromagnetic"}, "notes_on_the_results": {"notes": ["Among the atoms of Cl, Vzz lies along 3 different directions.", "By Löwdin's projections, Cl's p orbital along the axis of Vzz holds 1.81 electrons, and the two across it 1.95 each on average. These counts move charge from anions to cations, so they compare only between sites with like neighbours, and to about 0.03 electron. In our tests an imbalance of under 0.2 electron followed the gradient poorly."]}, "run_times": {"this_property": ["r²SCAN+U single point with electric field gradients (10 atoms, 6×6×6 k-mesh, spin-polarised): 12 s on 4 vCPUs (AMD EPYC).", "r²SCAN+U single point (10 atoms, 6×6×6 k-mesh, spin-polarised): 15 s on 4 vCPUs (AMD EPYC).", "Together these used 1.8 vCPU-minutes."]}}